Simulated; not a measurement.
{"formula": "PdSe2", "space_group": "Pbca", "property": "the optical frequencies, with the atoms that move in each", "method": {"name": "lattice dynamics at Γ, starting from the crystal as relaxed in HSE06", "program": "our DFT code", "run_in": "HSE06", "as_run": ["Our DFT code calculated the vibrations at Γ by perturbation theory in HSE06, for the relaxed crystal. The force constants come from a coarser k-mesh than usual, and are corrected by the change that r²SCAN shows between the two."], "in_general": "The harmonic frequencies at the zone centre of the primitive cell are calculated in the ground state's own method and magnetic order, for a metal or an insulator. They leave out the longitudinal shift, anharmonicity and the rest of the zone, so they can't show that a crystal is stable. Against 15 or more crystals' measurements, r²SCAN's and HSE06's highest frequency was typically 2 or 3% off, more if soft. Our DFT code gives the force constants, or VASP the forces on displaced atoms, from which our own scripts take them. The scripts impose the crystal's symmetry and the acoustic sum rule, and find the modes."}, "notes": ["Our DFT code calculated the vibrations at Γ by perturbation theory in HSE06, for the relaxed crystal. The force constants come from a coarser k-mesh than usual, and are corrected by the change that r²SCAN shows between the two."], "caution": "Some of these results are doubtful; see the notes after them.", "structure": {"cell": {"a": 5.7, "b": 5.854, "c": 9.003}, "sites": [["Pd", "4a", 0, 0, 0], ["Se", "8c", 0.1098, 0.1182, 0.4188]], "relaxed_in": "HSE06", "starting_structure": "a measured one from the Crystallography Open Database"}, "values": {"lowest_optical_vibration_at_Γ_in_cm⁻¹": 10, "highest_vibration_at_Γ_without_the_longitudinal_shift_in_cm⁻¹": 285}, "notes_on_the_results": {"notes": ["Optical vibrations at Γ in cm⁻¹, each with the element that has the largest share of its kinetic energy: 10 (59% Se), 14 (60% Se), 22 (54% Se), 91 (87% Pd), 92 (90% Pd), 101 (95% Se), 102 (97% Se), 124 (64% Se), 126 (62% Se), 138 (56% Se), 138 (55% Pd), 139 (56% Se), 139 (51% Pd), 148 (100% Se), 149 (100% Se), 151 (100% Se), 151 (100% Se), 215 (100% Se), 216 (100% Se), 219 (66% Pd), 219 (66% Pd), 229 (100% Se), 230 (100% Se), 232 (68% Pd), 232 (68% Pd), 262 (59% Pd), 262 (58% Pd), 266 (58% Pd), 266 (58% Pd), 275 (100% Se), 275 (100% Se), 285 (100% Se), 285 (100% Se). In a polar crystal these are the transverse frequencies.", "The lowest frequency is too near zero to tell whether the crystal would distort, since for such a vibration a real one under 20 cm⁻¹ can't be told from an imaginary one.", "Each element's frequency in cm⁻¹, if one of its atoms moved in every primitive cell, all in step, with the other atoms held, as a root mean square over sites and directions: Pd 174 and Se 190. The root mean square of all the frequencies at Γ, with the three acoustic ones as zero, is 185 cm⁻¹."], "on_the_method": {"caveats": ["The lowest frequency is too near zero to tell whether the crystal would distort, since for such a vibration a real one under 20 cm⁻¹ can't be told from an imaginary one."]}}, "run_times": {"this_calculation": ["Our DFT code, HSE06 DFPT Γ-point phonons with their ground state (12 atoms, 18 k-points): 8.6 min on 16 vCPUs (AMD EPYC).", "Our DFT code, r²SCAN DFPT Γ-point phonons with their ground state, 2 runs (12 atoms): 86 s (18 k-points) and 7.6 min (72 k-points) on 16 vCPUs.", "Together these used 4.7 vCPU-hours."]}}